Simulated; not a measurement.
{"material": "RuAl(110) on S-ended Ti₂SC(0001) (211 MAX structure)", "family": "metal films on conducting carbides and nitrides", "design": {"metal": "RuAl(110)", "substrate": "Ti2SC(0001):S"}, "interface": "RuAl(110) on S-ended Ti₂SC(0001) (211 MAX structure)", "metal_structure": "caesium chloride", "model": "A clean film on a clean face, at 0 K. It is strained to a common cell with at least six of its atoms to a layer, and never to a smaller one or a multiple of that, even where the two lattices match, so it usually meets the face at many different sites. The work of adhesion is the work to part them, or twice the metal's surface energy if that is less. The contact angle follows from it by the Young–Dupré equation.", "method": "r²SCAN+rVV10 with PAW at 450 eV, in the DFT code. The learned potential PET-MAD searched for the face's reconstruction and the film's placing, and DFT relaxed the lowest that it found, with the ceramic's lower half held and the film's outer layers rigid. There is no dipole correction. Each material's crystal and surface energy, and an insulator's band edges, were calculated once beforehand, and aren't among this design's timed runs.", "check_against_measurements": {"summary": "The work of adhesion was compared with published wetting, mostly read at second hand (Samsonov 1980, Xiao 1996, Nicholas 1998, Frage 2002, and others). Nearly all is of liquid drops, whose works were divided by 0.78, the median ratio of the liquids' measured tensions to the calculated surface energies. Only six pairs on these crystals were scored, too few for a verdict. Changes between Ag, Cu, Co and Ni on TiN were 0.89 J/m² off, against 1.68 for predicting none. The one change of substrate was 2.7 J/m² off, against a single doubtful angle for Co on ZrN, so the least change is supported only for a change of metal. On TiN and TiC, Ag, Cu, Co and Sn came out 0.5 to 1.2 J/m² too high. Pairs that reacted in the laboratory or were disputed were left out, though some are allowed here, such as Co on TiC. The angle was not scored, and the height is unchecked. Those six are all on the rock salt structure. Two that were found later, Cu on Mo₂C and Ag on Ti₂SnC, were missed by 0.1 and 0.2 J/m². The second was calculated to wet fully, so its value is just twice silver's surface energy. The other structures are unchecked, as are films of Sb, Bi and compounds.", "properties": {"work of adhesion": {"bar": "missed, with an error in a change of 1.30 J/m² where at most 0.45 was allowed, on 4 independent changes where 8 were needed", "least_change_taken_as_resolved": "1.5 J/m²"}}}, "warnings": ["This face's ending names its highest atoms, or an ionic crystal's highest cation, which needn't make up its whole outer plane.", "The film is perfectly ordered, and none of its elements is let gather at a face. Its contact angle is only formal."], "work_of_adhesion_J_per_m2": 2.22, "work_to_part_J_per_m2": 2.22, "work_to_part_before_sides_relax_J_per_m2": 2.7, "work_to_part_by_PET_MAD_J_per_m2": 1.72, "given_back_as_sides_relax_J_per_m2": {"film": 0.22, "ceramic": 0.25}, "contact_angle_degrees": 100, "metal_surface_energy_J_per_m2": 2.7, "ceramic_surface_energy_mean_of_both_faces_J_per_m2": 2.76, "first_layer_above_highest_ceramic_atom_angstrom": 2.01, "first_layer_to_nearest_ceramic_atom": {"Al–S": {"least_angstrom": 2.38, "mean_angstrom": 2.53, "film_atoms": 8, "film_atoms_near_the_least": 6, "near_means_within_angstrom": 0.35}, "Al–Ti": {"least_angstrom": 3.85, "mean_angstrom": 4.02, "film_atoms": 8, "film_atoms_near_the_least": 7, "near_means_within_angstrom": 0.35}, "Al–C": {"least_angstrom": 5.04, "mean_angstrom": 5.15, "film_atoms": 8, "film_atoms_near_the_least": 8, "near_means_within_angstrom": 0.35}, "Ru–S": {"least_angstrom": 2.27, "mean_angstrom": 2.36, "film_atoms": 8, "film_atoms_near_the_least": 8, "near_means_within_angstrom": 0.35}, "Ru–Ti": {"least_angstrom": 3.35, "mean_angstrom": 3.83, "film_atoms": 8, "film_atoms_near_the_least": 3, "near_means_within_angstrom": 0.35}, "Ru–C": {"least_angstrom": 4.76, "mean_angstrom": 4.95, "film_atoms": 8, "film_atoms_near_the_least": 6, "near_means_within_angstrom": 0.35}}, "in_the_top_angstrom_of_a_cell_of_the_bare_face": "1 S", "area_angstrom2": 97.3, "film_principal_strains": [0.0171, -0.0462], "angle_as_laid_between_film_shortest_in_plane_bond_and_face_shortest_repeat_degrees": 7.6, "k_mesh": [3, 2, 1], "crystals": ["Ti₂SC is indexed in P63/mmc, with a = 3.195 Å, c = 11.201 Å, as DFT relaxed it. It started from the Crystallography Open Database's entry 9008971, which PET-MAD relaxed first.", "RuAl is indexed in Pm-3m, with a = 2.977 Å, as DFT relaxed it. It started from the Crystallography Open Database's entry 1527371, which PET-MAD relaxed first."], "structure_relaxed_by_PET_MAD": {"cell_angstrom": [[7.989, -2.767, 0.0], [3.195, 11.069, 0.0], [0.0, 0.0, 28.99]], "elements": ["S", "S", "S", "S", "S", "S", "S", "S", "S", "S", "S", "Ti", "Ti", "Ti", "Ti", "Ti", "Ti", "Ti", "Ti", "Ti", "Ti", "Ti", "C", "C", "C", "C", "C", "C", "C", "C", "C", "C", "C", "Ti", "Ti", "Ti", "Ti", "Ti", "Ti", "Ti", "Ti", "Ti", "Ti", "Ti", "S", "S", "S", "S", "S", "S", "S", "S", "S", "S", "S", "Ti", "Ti", "Ti", "Ti", "Ti", "Ti", "Ti", "Ti", "Ti", "Ti", "Ti", "C", "C", "C", "C", "C", "C", "C", "C", "C", "C", "C", "Ti", "Ti", "Ti", "Ti", "Ti", "Ti", "Ti", "Ti", "Ti", "Ti", "Ti", "Al", "Al", "Al", "Al", "Al", "Al", "Al", "Al", "Ru", "Ru", "Ru", "Ru", "Ru", "Ru", "Ru", "Ru", "Al", "Al", "Al", "Al", "Al", "Al", "Al", "Al", "Ru", "Ru", "Ru", "Ru", "Ru", "Ru", "Ru", "Ru", "Al", "Al", "Al", "Al", "Al", "Al", "Al", "Al", "Ru", "Ru", "Ru", "Ru", "Ru", "Ru", "Ru", "Ru", "Al", "Al", "Al", "Al", "Al", "Al", "Al", "Al", "Ru", "Ru", "Ru", "Ru", "Ru", "Ru", "Ru", "Ru"], "positions_angstrom": [[3.133, 7.392, 14.94], [6.438, 7.301, 15.033], [1.571, 4.595, 14.92], [4.833, 4.618, 15.088], [8.099, 4.624, 14.963], [8.005, -0.885, 14.93], [3.18, 1.794, 14.967], [6.388, 1.854, 14.914], [9.605, 7.446, 14.923], [4.715, 10.122, 15.025], [4.763, -0.928, 15.11], [9.595, 3.665, 13.314], [4.787, 6.462, 13.394], [8.001, 0.918, 13.312], [3.188, 3.7, 13.378], [6.416, 3.693, 13.378], [6.402, -1.822, 13.352], [1.593, 0.912, 13.352], [4.782, 0.936, 13.359], [8.021, 6.467, 13.373], [3.173, 9.226, 13.346], [6.379, 9.223, 13.397], [4.8, 8.292, 12.205], [7.978, 8.314, 12.194], [3.217, 5.525, 12.181], [6.396, 5.543, 12.204], [9.588, 5.538, 12.152], [1.615, 2.76, 12.166], [4.803, 2.771, 12.197], [7.988, 2.774, 12.149], [11.177, 8.308, 12.162], [3.194, -0.021, 12.195], [6.382, 0.007, 12.159], [3.208, 7.379, 11.066], [6.392, 7.383, 11.088], [1.609, 4.608, 11.052], [4.803, 4.613, 11.085], [7.986, 4.622, 11.065], [7.991, -0.922, 11.055], [3.2, 1.842, 11.072], [6.388, 1.852, 11.061], [9.582, 7.389, 11.063], [4.792, 10.14, 11.076], [4.784, -0.922, 11.078], [9.586, 3.69, 9.363], [4.793, 6.457, 9.363], [7.989, 0.922, 9.363], [3.196, 3.69, 9.363], [6.391, 3.69, 9.363], [6.391, -1.845, 9.363], [1.598, 0.922, 9.363], [4.793, 0.922, 9.363], [7.989, 6.457, 9.363], [3.196, 9.224, 9.363], [6.391, 9.224, 9.363], [3.196, 7.38, 7.686], [6.391, 7.38, 7.686], [1.598, 4.612, 7.686], [4.793, 4.612, 7.686], [7.989, 4.612, 7.686], [7.989, -0.922, 7.686], [3.196, 1.845, 7.686], [6.391, 1.845, 7.686], [9.586, 7.38, 7.686], [4.793, 10.147, 7.686], [4.793, -0.922, 7.686], [4.793, 8.302, 6.503], [7.989, 8.302, 6.503], [3.195, 5.535, 6.503], [6.391, 5.535, 6.503], [9.586, 5.535, 6.503], [1.598, 2.768, 6.503], [4.793, 2.768, 6.503], [7.989, 2.768, 6.503], [0.0, 0.0, 6.503], [3.195, 0.0, 6.503], [6.391, 0.0, 6.503], [9.586, 3.69, 5.5], [4.793, 6.458, 5.5], [7.988, 0.923, 5.5], [3.195, 3.69, 5.5], [6.39, 3.69, 5.5], [6.39, -1.844, 5.5], [1.597, 0.923, 5.5], [4.793, 0.923, 5.5], [7.988, 6.458, 5.5], [3.195, 9.225, 5.5], [6.39, 9.225, 5.5], [2.562, 2.658, 17.209], [6.619, 1.244, 17.219], [3.374, 5.403, 17.258], [7.389, 4.017, 17.228], [4.158, 8.161, 17.227], [8.177, 6.806, 17.191], [4.953, 11.039, 17.244], [9.011, 9.556, 17.214], [4.159, 0.596, 16.976], [0.16, 1.96, 17.18], [5.014, 3.372, 17.114], [1.058, 4.688, 17.142], [5.76, 6.138, 16.953], [1.791, 7.454, 16.98], [6.524, 8.934, 16.751], [2.566, 10.243, 17.055], [4.588, 1.937, 19.243], [0.585, 3.342, 19.297], [5.39, 4.712, 19.248], [1.389, 6.124, 19.243], [6.175, 7.505, 19.198], [2.183, 8.856, 19.202], [6.971, 10.273, 19.193], [2.978, 11.622, 19.269], [2.191, 1.278, 19.288], [6.16, -0.126, 19.272], [2.998, 4.024, 19.293], [6.987, 2.636, 19.268], [3.797, 6.794, 19.263], [7.768, 5.424, 19.235], [4.592, 9.568, 19.225], [8.55, 8.185, 19.232], [2.583, 2.646, 21.384], [6.578, 1.262, 21.384], [3.382, 5.413, 21.384], [7.376, 4.029, 21.384], [4.181, 8.18, 21.384], [8.175, 6.797, 21.384], [4.98, 10.948, 21.384], [8.974, 9.564, 21.384], [4.181, 0.57, 21.384], [0.187, 1.954, 21.384], [4.98, 3.337, 21.384], [0.986, 4.721, 21.384], [5.779, 6.105, 21.384], [1.784, 7.488, 21.384], [6.578, 8.872, 21.384], [2.583, 10.256, 21.384], [4.58, 1.954, 23.489], [0.586, 3.337, 23.489], [5.379, 4.721, 23.489], [1.385, 6.105, 23.489], [6.178, 7.488, 23.489], [2.184, 8.872, 23.489], [6.977, 10.256, 23.489], [2.983, 11.639, 23.489], [2.184, 1.262, 23.49], [6.178, -0.122, 23.49], [2.983, 4.029, 23.49], [6.977, 2.646, 23.49], [3.782, 6.796, 23.49], [7.776, 5.413, 23.49], [4.58, 9.564, 23.49], [8.575, 8.18, 23.49]]}, "structure_relaxed_by_DFT": {"cell_angstrom": [[7.989, -2.767, 0.0], [3.195, 11.069, 0.0], [0.0, 0.0, 28.99]], "elements": ["S", "S", "S", "S", "S", "S", "S", "S", "S", "S", "S", "Ti", "Ti", "Ti", "Ti", "Ti", "Ti", "Ti", "Ti", "Ti", "Ti", "Ti", "C", "C", "C", "C", "C", "C", "C", "C", "C", "C", "C", "Ti", "Ti", "Ti", "Ti", "Ti", "Ti", "Ti", "Ti", "Ti", "Ti", "Ti", "S", "S", "S", "S", "S", "S", "S", "S", "S", "S", "S", "Ti", "Ti", "Ti", "Ti", "Ti", "Ti", "Ti", "Ti", "Ti", "Ti", "Ti", "C", "C", "C", "C", "C", "C", "C", "C", "C", "C", "C", "Ti", "Ti", "Ti", "Ti", "Ti", "Ti", "Ti", "Ti", "Ti", "Ti", "Ti", "Al", "Al", "Al", "Al", "Al", "Al", "Al", "Al", "Ru", "Ru", "Ru", "Ru", "Ru", "Ru", "Ru", "Ru", "Al", "Al", "Al", "Al", "Al", "Al", "Al", "Al", "Ru", "Ru", "Ru", "Ru", "Ru", "Ru", "Ru", "Ru", "Al", "Al", "Al", "Al", "Al", "Al", "Al", "Al", "Ru", "Ru", "Ru", "Ru", "Ru", "Ru", "Ru", "Ru", "Al", "Al", "Al", "Al", "Al", "Al", "Al", "Al", "Ru", "Ru", "Ru", "Ru", "Ru", "Ru", "Ru", "Ru"], "positions_angstrom": [[3.166, 7.403, 14.93], [6.472, 7.306, 14.989], [1.562, 4.598, 14.867], [4.823, 4.544, 15.033], [8.103, 4.634, 14.93], [8.01, -0.905, 14.861], [3.184, 1.794, 14.908], [6.417, 1.829, 14.82], [9.62, 7.44, 14.876], [4.778, 10.126, 14.953], [4.761, -0.928, 15.061], [9.608, 3.667, 13.304], [4.81, 6.44, 13.377], [8.002, 0.905, 13.281], [3.198, 3.699, 13.339], [6.423, 3.679, 13.334], [6.413, -1.825, 13.311], [1.604, 0.919, 13.306], [4.783, 0.932, 13.319], [8.029, 6.477, 13.328], [3.192, 9.217, 13.319], [6.375, 9.217, 13.333], [4.802, 8.283, 12.196], [7.987, 8.311, 12.181], [3.219, 5.521, 12.18], [6.403, 5.538, 12.198], [9.599, 5.538, 12.155], [1.617, 2.756, 12.149], [4.808, 2.772, 12.179], [8.003, 2.772, 12.144], [11.181, 8.303, 12.155], [3.199, -0.02, 12.176], [6.385, -0.004, 12.146], [3.215, 7.377, 11.073], [6.396, 7.376, 11.08], [1.613, 4.608, 11.054], [4.813, 4.612, 11.084], [7.994, 4.622, 11.068], [7.996, -0.924, 11.048], [3.207, 1.835, 11.058], [6.392, 1.847, 11.059], [9.585, 7.386, 11.063], [4.789, 10.134, 11.065], [4.787, -0.926, 11.07], [9.586, 3.69, 9.363], [4.793, 6.457, 9.363], [7.989, 0.922, 9.363], [3.196, 3.69, 9.363], [6.391, 3.69, 9.363], [6.391, -1.845, 9.363], [1.598, 0.922, 9.363], [4.793, 0.922, 9.363], [7.989, 6.457, 9.363], [3.196, 9.224, 9.363], [6.391, 9.224, 9.363], [3.196, 7.38, 7.686], [6.391, 7.38, 7.686], [1.598, 4.612, 7.686], [4.793, 4.612, 7.686], [7.989, 4.612, 7.686], [7.989, -0.922, 7.686], [3.196, 1.845, 7.686], [6.391, 1.845, 7.686], [9.586, 7.38, 7.686], [4.793, 10.147, 7.686], [4.793, -0.922, 7.686], [4.793, 8.302, 6.503], [7.989, 8.302, 6.503], [3.195, 5.535, 6.503], [6.391, 5.535, 6.503], [9.586, 5.535, 6.503], [1.598, 2.768, 6.503], [4.793, 2.768, 6.503], [7.989, 2.768, 6.503], [0.0, 0.0, 6.503], [3.195, 0.0, 6.503], [6.391, 0.0, 6.503], [9.586, 3.69, 5.5], [4.793, 6.458, 5.5], [7.988, 0.923, 5.5], [3.195, 3.69, 5.5], [6.39, 3.69, 5.5], [6.39, -1.844, 5.5], [1.597, 0.923, 5.5], [4.793, 0.923, 5.5], [7.988, 6.458, 5.5], [3.195, 9.225, 5.5], [6.39, 9.225, 5.5], [2.543, 2.684, 17.14], [6.552, 1.287, 17.134], [3.321, 5.419, 17.226], [7.343, 4.051, 17.176], [4.116, 8.186, 17.184], [8.124, 6.831, 17.16], [4.918, 11.059, 17.175], [8.969, 9.582, 17.163], [4.138, 0.665, 16.88], [0.136, 1.981, 17.127], [4.943, 3.453, 17.139], [1.002, 4.698, 17.109], [5.711, 6.163, 16.867], [1.74, 7.462, 16.909], [6.488, 8.973, 16.674], [2.504, 10.258, 17.033], [4.556, 1.949, 19.195], [0.551, 3.358, 19.252], [5.351, 4.758, 19.217], [1.352, 6.155, 19.19], [6.135, 7.531, 19.142], [2.143, 8.87, 19.154], [6.938, 10.294, 19.134], [2.948, 11.643, 19.217], [2.158, 1.302, 19.216], [6.133, -0.104, 19.2], [2.954, 4.044, 19.246], [6.954, 2.654, 19.194], [3.754, 6.817, 19.202], [7.729, 5.448, 19.18], [4.548, 9.597, 19.158], [8.52, 8.208, 19.181], [2.55, 2.668, 21.312], [6.544, 1.285, 21.312], [3.349, 5.436, 21.312], [7.343, 4.052, 21.312], [4.148, 8.203, 21.312], [8.142, 6.819, 21.312], [4.946, 10.97, 21.312], [8.941, 9.587, 21.312], [4.148, 0.593, 21.312], [0.153, 1.976, 21.312], [4.946, 3.36, 21.312], [0.952, 4.744, 21.312], [5.745, 6.127, 21.312], [1.751, 7.511, 21.312], [6.544, 8.895, 21.312], [2.55, 10.278, 21.312], [4.547, 1.976, 23.417], [0.553, 3.36, 23.417], [5.346, 4.744, 23.417], [1.352, 6.128, 23.417], [6.145, 7.511, 23.417], [2.15, 8.895, 23.417], [6.944, 10.278, 23.417], [2.949, 11.662, 23.417], [2.15, 1.285, 23.417], [6.145, -0.099, 23.417], [2.949, 4.052, 23.417], [6.944, 2.668, 23.417], [3.748, 6.819, 23.417], [7.742, 5.436, 23.417], [4.547, 9.587, 23.417], [8.541, 8.203, 23.417]]}, "run_times": ["search of a film's placings with PET-MAD (152 atoms): 108 s on 16 vCPUs (AMD EPYC).", "r²SCAN+rVV10 relaxation of a slab, 5 runs (64 to 152 atoms): 46 to 268 s each on 16 vCPUs (AMD EPYC, Intel Xeon)."]}